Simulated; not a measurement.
{"material": "amorphous Si₅₂La₄₃Ti₅ oxynitride with 38% N", "family": "silicate, aluminate and oxynitride glasses", "design": {"Al": 0, "Mg": 0, "Sr": 0, "La": 43, "Y": 0, "Sc": 0, "Ta": 0, "Ti": 5, "nitrogen": 38}, "nominal_atomic_percent": {"Si": 20.8, "La": 17.2, "Ti": 2.0, "O": 37.2, "N": 22.8}, "method": "A learned potential (a NEP fitted to r²SCAN) cooled 16 melts of about 400 atoms from 3814 K at 7 K/ps in LAMMPS. Anions were kept from pairing in the melts, and any percentage of N in the name is of the anions. The densities and neighbours are the potential's, at 300 K, over the 16 that stayed amorphous. The mean coordination counts the anions around a cation, which lie within 3.2 Å of La, 2.1 Å of Si and 2.55 Å of Ti, or 0.1 Å more for nitrogen. The neighbours are counted in the same way. The rest are means over small cells, which the potential quenched faster. r²SCAN in the DFT code relaxed the atoms without spin, in a cell whose volume the potential had set, and HSE06 was run on the result. A gap lies between a cell's highest filled and lowest empty levels at Γ, so tail and defect states count. The formation energy is from the elements' crystals and O₂ and N₂ molecules, with no correction. The quench is many orders of magnitude faster than any real melt's, and the glass has no hydrogen or pores, so a deposited film may be denser or lighter. This composition may crystallise, unmix or lose nitrogen when it is really melted.", "check_against_measurements": {"summary": "This method's density was compared with 56 measurements on bulk silicate, aluminate and oxynitride glasses, of which 23 were new after the potential's last refit. It was 4% low on average and 11% low at worst, in the only glass with Ta, and a change between two glasses was off by 3.7% (root mean square). Only one glass had Ti, and every one with nitrogen also had Mg, Sr, Sc, Y or La. The number density is the same quantity over the known mean mass, so it has the same errors. No deposited film was compared, and nor was any gap, formation energy or coordination number.", "properties": {"density": {"bar": "met", "least_change_taken_as_resolved": "8%"}, "number density": {"bar": "met", "least_change_taken_as_resolved": "8%"}}}, "density_g_per_cm3": {"mean": 4.651, "standard_error": 0.014}, "atoms_per_nm3": {"mean": 70.303, "standard_error": 0.204}, "mean_coordination": {"mean": 5.413, "standard_error": 0.02}, "formation_energy_ev_per_atom": {"mean": -2.558, "standard_error": 0.011}, "r2scan_gap_ev": {"mean": 2.885, "standard_error": 0.158}, "hse06_gap_ev": {"mean": 3.933, "standard_error": 0.166}, "each_glass_density_g_per_cm3": [4.531, 4.649, 4.651, 4.727, 4.634, 4.751, 4.591, 4.705, 4.689, 4.699, 4.603, 4.59, 4.61, 4.645, 4.67, 4.669], "neighbours": {"La": {"O": {"number": 4.9, "distance_angstrom": 2.574}, "N": {"number": 2.31, "distance_angstrom": 2.705}}, "Si": {"O": {"number": 1.859, "distance_angstrom": 1.659}, "N": {"number": 2.14, "distance_angstrom": 1.724}}, "Ti": {"O": {"number": 2.375, "distance_angstrom": 1.965}, "N": {"number": 2.289, "distance_angstrom": 1.963}}}, "small_cells": {"asked": 6, "relaxed": 6, "with_hse06": 6, "whose_relaxation_ended_early": 0, "with_crystalline_order": 0}, "run_times": ["a learned potential's quench at 7 K/ps in LAMMPS, 4 melts to a run, 4 runs (400 atoms): 3,237 to 3,742 s each on 4 vCPUs (AMD EPYC).", "a learned potential's quench of 6 small cells in LAMMPS (80 atoms): 236 s on 4 vCPUs (AMD EPYC).", "r²SCAN relaxation, 6 runs (80 atoms): 50 to 108 s each on 16 vCPUs (AMD EPYC, Intel Xeon).", "r²SCAN single point, 6 runs (80 atoms): 6 to 16 s each on 16 vCPUs (AMD EPYC, Intel Xeon).", "HSE06 single point, 6 runs (80 atoms): 25 to 45 s each on 16 vCPUs (Intel Xeon)."]}